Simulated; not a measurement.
{"formula": "Y3Ir2Au", "space_group": "P4/mmm", "property": "orbital make-up of the electronic states", "method": {"name": "r²SCAN, with Löwdin's projections of the states", "program": "our DFT code", "known_error": "In our tests on 61 crystals, our DFT code and VASP agreed within 0.05 eV on a centre and 1 point on a share nine times in ten, but another choice of orbitals often changes a share by 10 to 60% of itself, and typically moves a centre by 0.1 eV, or by 0.3 for an early metal's d and 0.7 for a metal's p."}, "notes": ["Our DFT code projects the states on free atoms' orbitals, made orthogonal by Löwdin's method, and our own script averages over energy, so counts and shares are approximate.", "A shell's centre is the mean energy of the middle 80% of its filled states, over all its element's atoms, and its marks are the means around their 10% and 90% points. Its count includes its share of the bonds, so a formally empty shell has one too.", "Energies are from the Fermi level, and states are counted down to −12 eV, or −17 for Y 4d. A shell may have gaps between its marks, so its centre is a mean and needn't be a level. Weight in a distant band can pull a mark far out, and the centre too.", "Densities of states are of both spins, and are converged to about 5%, except beside narrow peaks and in dips. Those at the Fermi level are averaged over about 0.1 eV, so beside a steep edge they take in its tail.", "The rest of the states lies in shells that aren't named, such as most elements' outer s, or in no orbital, as between the atoms. Most metals' empty p shells aren't projected on, so their neighbours' counts and shares take in part of that weight.", "The d shell of Y is wide enough to take in part of the neighbours' states, so its weight in the filled states and at the Fermi level can be too high.", "These states are calculated without spin–orbit coupling, which would split Au 5d and Ir 5d."], "caution": "The crystal's structure or ground state is in some doubt; see the notes after the results.", "values": {"filled_shells": {"Y 4d": {"electrons_per_atom": 2.1, "centre_eV": -2.85, "lower_mark_eV": -5.1, "upper_mark_eV": -0.6}, "Ir 5d": {"electrons_per_atom": 8.1, "centre_eV": -2.63, "lower_mark_eV": -3.8, "upper_mark_eV": -1.5}, "Au 5d": {"electrons_per_atom": 9.6, "centre_eV": -5.06, "lower_mark_eV": -5.6, "upper_mark_eV": -3.9}}, "states_at_the_fermi_level_per_eV_per_atom": 0.42, "mean_states_per_eV_per_atom_in_ranges_from_the_fermi_level": {"−1.5 to 0 eV": 0.41, "−0.3 to 0 eV": 0.42, "0 to 0.3 eV": 0.51, "0 to 1.5 eV": 0.66}, "shares_at_the_fermi_level_percent": {"Y 4d": 46, "Ir 5d": 25, "Au 5d": 3, "the rest": 27}, "states_at_the_fermi_level_per_eV_per_atom_of_its_element": {"Y 4d": 0.38, "Ir 5d": 0.31, "Au 5d": 0.08}}, "structure": {"cell": {"a": 3.418, "c": 10.776}, "sites": [["Y", "1a", 0, 0, 0], ["Y", "2g", 0, 0, 0.3188], ["Ir", "2h", 0.5, 0.5, 0.1625], ["Au", "1d", 0.5, 0.5, 0.5]], "relaxed_in": "r²SCAN", "starting_structure": "a calculated one from the Alexandria database"}, "ground_state": {"method": "r²SCAN", "program": "our DFT code", "energy_above_hull_meV_per_atom": 4, "magnetic_order": "antiferromagnetic", "kind_of_order_is_decided_in_this_method": false}, "notes_on_the_results": {"notes": ["Within 1.5 eV of the Fermi level the density of states, per eV and atom and averaged over about 0.1 eV, is highest (0.91) at +1.30 eV. Within 1.5 eV of the Fermi level it is lowest (0.26) at −0.70 eV.", "The remaining notes are on the crystal's structure and ground state.", "The magnetic order is undecided, since the lowest states are too close to rank with confidence. DFT often gives a metal weak moments that the real one lacks, so this one's may not be real."]}, "run_times": {"this_property": ["Our DFT code, r²SCAN single point with density of states, 2 runs (6 atoms, 2,166-point k-mesh for the density of states, spin-polarised): 56 s (400 k-points) and 68 s (1,280 k-points) on 16 vCPUs (AMD EPYC)."]}}